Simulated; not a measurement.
{"formula": "Mg2RuRhAs2", "space_group": "Ibam", "property": "electric field gradients and quadrupole couplings", "method": {"name": "r²SCAN", "program": "dft", "known_error": "In our tests on 74 crystals, 83 quadrupole couplings of various elements lay typically 10% from the measured ones, and within 25% four times in five, though small ones can be far off."}, "notes": ["The gradients are for atoms at rest. Vzz is the tensor's principal value of largest size. A coupling is the size of eQVzz/h, for the isotope's tabulated quadrupole moment Q (Stone, IAEA, INDC(NDS)-0833, 2021)."], "caution": "Some of these results are doubtful; see the notes after them.", "structure": {"cell": {"a": 5.786, "b": 12.12, "c": 5.789}, "sites": [["Mg", "8j", 0.2397, 0.345, 0], ["Ru", "4a", 0, 0, 0.25], ["Rh", "4b", 0.5, 0, 0.25], ["As", "8j", 0.2368, 0.1223, 0]], "relaxed_in": "r²SCAN", "starting_structure": "a calculated one from the Alexandria database"}, "values": {"sites": {"Mg": {"Vzz_1e21_V_per_m2": -1.38, "asymmetry": 0.03, "isotope": "25Mg", "quadrupole_coupling_size_MHz": 6.63, "highest_NQR_line_MHz": 1.99}, "Ru": {"Vzz_1e21_V_per_m2": -3.34, "asymmetry": 0.12, "isotope": "101Ru", "quadrupole_coupling_size_MHz": 37.2, "highest_NQR_line_MHz": 11.1}, "Rh": {"Vzz_1e21_V_per_m2": 3.21, "asymmetry": 0.47}, "As": {"Vzz_1e21_V_per_m2": -12.2, "asymmetry": 0.1, "Vzz_axis": "towards a neighbouring Mg", "isotope": "75As", "quadrupole_coupling_size_MHz": 91.6, "highest_NQR_line_MHz": 45.9}}}, "ground_state": {"method": "r²SCAN", "program": "dft", "energy_above_hull_meV_per_atom": 83, "magnetic_order": "none"}, "notes_on_the_results": {"notes": ["Among the atoms of As, Vzz lies along 2 different directions.", "By Löwdin's projections, As's p orbital along the axis of Vzz holds 1.47 electrons, and the two across it 1.30 each on average. These counts move charge from anions to cations, so they compare only between sites with like neighbours, and to about 0.03 electron. In our tests an imbalance of under 0.2 electron followed the gradient poorly.", "At Mg, Ru and Rh, a coarser mesh of k-points may change the gradient by up to a quarter, or by 0.04 × 10²¹ V/m² where it is small."]}, "run_times": {"this_property": ["r²SCAN single point with electric field gradients (12 atoms, 972 k-points): 16 s on 16 vCPUs (AMD EPYC).", "r²SCAN single point with electric field gradients (12 atoms, 432 k-points): 29 s on 4 vCPUs (AMD EPYC).", "r²SCAN single point (12 atoms, 432 k-points): 40 s on 4 vCPUs (AMD EPYC).", "Together these used 8.9 vCPU-minutes."]}}